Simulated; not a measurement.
{"formula": "Sc2Zr4C3S3", "space_group": "C2/c", "property": "plasma frequency and Fermi velocity", "method": {"name": "r²SCAN", "program": "The DFT code and BoltzTraP2 26.3.1", "known_error": "In our tests on 28 metals, its plasma frequencies missed the measured ones by 13% in the median and were mostly too high, most of all in the magnets Fe and FeSn, at 1.7 and 2.6 times the measured."}, "notes": ["BoltzTraP2 interpolated the bands from 168 irreducible k-points. The sums over the Fermi surface are at 300 K, without spin–orbit coupling. The plasma frequency is Drude's, unscreened. All electrons are taken to have one mean free path λ, which isn't calculated. Correlations that make electrons heavier are left out."], "values": {"plasma_frequency_eV": 3.71, "rms_fermi_velocity_1e5_m_per_s": 4.69, "resistivity_times_mean_free_path_1e-16_ohm_m2": 17.6, "lowest_plasma_frequency_eV": 1.06, "highest_plasma_frequency_eV": 4.5, "resistivity_times_mean_free_path_along_best_axis_1e-16_ohm_m2": 12.1, "resistivity_times_mean_free_path_along_worst_axis_1e-16_ohm_m2": 163}, "structure": {"cell": {"a": 10.288, "b": 5.941, "c": 12.586, "beta": 105.83}, "sites": [["Sc", "8f", 0.0469, 0.0818, 0.897], ["Zr", "8f", 0.1165, 0.4127, 0.1005], ["Zr", "8f", 0.2183, 0.4187, 0.3996], ["C", "4c", 0.25, 0.25, 0], ["C", "8f", 0.0842, 0.2526, 0.5], ["S", "4e", 0, 0.5861, 0.25], ["S", "8f", 0.1653, 0.082, 0.2503]], "relaxed_in": "r²SCAN", "starting_structure": "a calculated one from the Open Quantum Materials Database"}, "ground_state": {"method": "r²SCAN", "program": "dft", "energy_above_hull_meV_per_atom": 17, "magnetic_order": "none"}, "notes_on_the_results": {"notes": ["The plasma frequency is 4.50 eV along a, 4.46 along b and 1.06 normal to the ab plane, with a root mean square of 3.71. On their own k-mesh, these sums have 0.37 states per eV and atom at the Fermi level.", "The resistivity times λ is 12.1 × 10⁻¹⁶ Ω m² along a, 12.3 along b and 163 normal to the ab plane, with a harmonic mean of 17.6."]}, "run_times": {"this_property": ["r²SCAN single point with band energies, 3 runs (24 atoms, 144 k-points): from 22 s (bands at 61 k-points) to 2.4 min (bands at 320 k-points) on 16 vCPUs (Intel Xeon), summing to 3.6 min.", "BoltzTraP2, band interpolation and Boltzmann transport, 2 runs (24 atoms, 7 bands): 4 s (61 irreducible k-points) and 4 s (168 irreducible k-points) on 4 vCPUs (AMD EPYC).", "Together these used 58 vCPU-minutes."]}}